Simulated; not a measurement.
{"formula": "Zr2Co", "space_group": "I4/mcm", "property": "magnetic moments under pressure", "method": {"name": "r²SCAN, from cells of slightly less and more volume with the shape and atoms relaxed, at 0 K", "program": "dft", "known_error": "In our tests of r²SCAN on three strongly magnetic metals, the net moment's fall with pressure was within 12% of the measured one in two of them, but three times too small in YFe₂, and in 29 crystals whose d ln m/d ln V was 1 or more, another meta-GGA found no magnetic order in half, and typically differed by a factor of two in the rest."}, "notes": ["The remaining notes are on the crystal's structure and ground state.", "r²SCAN puts the magnetic metals Cr, Fe and Co too low in energy beside many of their compounds, so one that has been made can seem unstable, most of all where that element is among its competing phases.", "r²SCAN can give a metal moments that are too large, or that the real one lacks, and can choose the wrong order."], "caution": "The crystal's structure or ground state is in some doubt; see the notes after the results.", "structure": {"cell": {"a": 6.317, "c": 5.598}, "sites": [["Zr", "8h", 0.1752, 0.6752, 0], ["Co", "4a", 0, 0, 0.25]], "relaxed_in": "r²SCAN", "starting_structure": "a measured one from the Crystallography Open Database"}, "values": {"log_moment_slope_with_log_volume": 4.95, "hydrostatic_bulk_modulus_GPa": 107}, "measured": ["Measured: bulk modulus 100 GPa (tetragonal CuAl2-type, 303 K, high-pressure synchrotron XRD)."], "ground_state": {"method": "r²SCAN", "program": "dft", "energy_above_hull_meV_per_atom": 46, "magnetic_order": "antiferromagnetic"}, "notes_on_the_results": {"notes": ["With 2% less and more volume (steps of 0.02 in ln V), and the shape and atoms relaxed, in the same magnetic order, the pressure changes by +2.19 and −2.07 GPa, which is a bulk modulus of 107 GPa. Each 1% of volume changes a by 0.28% and c by 0.44%.", "The integral of the spin density's size, which is 0.42 μB per atom, changes by −10.26% when squeezed and by +9.52% when stretched, so d ln m/d ln V is 4.95.", "The remaining notes are on the crystal's structure and ground state.", "Learned potentials relaxed some other structures of this formula and put them higher, and DFT didn't calculate them, so one may still be lower.", "In its magnetic order, a distortion strains the crystal by up to 0.3%, which is averaged out in the structure that is given."]}, "run_times": {"this_property": ["r²SCAN relaxation in a fixed cell, 6 runs (12 atoms, 384 k-points, spin-polarised): from 38 s (1 step) to 79 s (3 steps) on 16 vCPUs (AMD EPYC), summing to 5.6 min."]}}